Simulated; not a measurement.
{"material": "HfO2 with Ca on 3.12% of the cation sites and compensating vacancies on 1.56% of the O sites, as a (001) film at -1% biaxial strain", "wanted": "its permittivity, stiffness and piezoelectric constants", "series": ["Fluorite oxides with 1 Ca on cation sites and 1 anion vacancy, in a cell of 32 formula units, as a (001) film at -1% strain: the host changes", "HfO2 with 1 X on cation sites and 1 anion vacancy, in a cell of 32 formula units, as a (001) film at -1% strain: the element X changes", "HfO2 with 1 Ca on cation sites and 1 anion vacancy, in a cell of 32 formula units, as a (001) film: the strain changes"], "method": "Plane-wave PAW DFT in our DFT code, at 0 K, in a neutral periodic cell of 32 formula units, Hf31CaO63, with a smooth cutoff centred at 570 eV (510 in HSE06). Structures were searched with the learned potential PET-MAD, and relaxed on the forces of r²SCAN+rVV10. The cations are in one fixed quasi-random arrangement. Vacancies and guest anions are on the lowest sites that a search of each stress-free phase found. The search for the tetragonal phase leans against forms in which Hf and Zr lose their eighth bond, so such a form can lie lower. The film is a bulk cell with no surfaces, whose plane is held at this strain from the same composition's stress-free polar phase (positive is tensile). It can stretch and shear out of that plane. The other phases are clamped to that plane, each in the lowest of the orientations that fit it best. One that wasn't found may last in an orientation that fits less well. Values in r²SCAN, PBEsol and LDA are each relaxed again in that functional, on its own lattice. Gaps are between the last filled and the first empty level on four k-points that include Γ, after a search for lower electronic states, and HSE06's are on the r²SCAN+rVV10 structures. Optical permittivities and Born charges are by perturbation theory, on k-points that our DFT code refines. The ions' harmonic response, the stiffness and the Berry phases are by finite differences on the k-point (¼, ¼, ¼).", "definitions": "Permittivities are relative and at fixed strain, stiffnesses are at fixed field, and piezoelectric constants are the proper ones. All are those of one domain, with no part from moving walls, hopping defects or a change of phase. Axes 1, 2 and 3 are x, y and z, which lie along or near each cell's a, b and c. In the polar phase a is the long axis, and c points along the polarisation as counted from the fluorite structure. The tetragonal phase has a cell like the fluorite's, and its fourfold axis is that of its largest shift, which is usually a. d33f is along the normal of the film, with the plane across it clamped. A mean is a third of the trace. Stiffnesses are the slopes of the stress in the strained state, and C13 is that of σ3. The effective polar frequency is that at which one vibration with all the Born charges' strength would give the ions' part of the permittivity. The shifts are means along axis 3, for a field or a strain along it, and linearity is tested only there. Coordinations are Hoppe's effective ones.", "known_errors": ["Mean errors of r²SCAN+rVV10 against measurements at room temperature, with marks that were set beforehand: monoclinic and polar fluorites' static permittivity, 17% on 4 values (mark 25%); bulk yttria-stabilised zirconia's static permittivity, 21% on 4 values (mark 20%) and 44% on 1 change with doping, which misses; doped tetragonal and cubic films' static permittivity, 41% on 6 values (mark 25%), which misses; yttria-stabilised zirconia's optical permittivity, 9% on 1 value (mark 10%).", "For HfO2 and its alloys alone, the sizes were off by these amounts: static permittivity −31 to +145% (8 values).", "For ZrO2 and its alloys alone, the sizes were off by these amounts: static permittivity −11 to +27% (6 values); optical permittivity +9% (1 value).", "Laboratories differ by up to about half on these permittivities. Stiffnesses, piezoelectric constants, strained films and uncompensated vacancies weren't checked against measurements.", "Against denser k-meshes, in one or two doped cells, the semilocal permittivities, stiffnesses and e33 moved by 0.2% at most, and the shears' e by under 2%, but the one k-point splits tetragonal HfO2's two equal principal values by up to 6%.", "In 16 polar cells VASP, along our DFT code's patterns of shifts, differed on average by 2.9% in the ions' part of ε33, 3.7% in e33 and 0.6% in C33.", "In 3 doped hafnias, the standard deviation between two or three quasi-random arrangements was 0 to 2% in the monoclinic phase's mean static permittivity, 1 to 5% in the polar one's, 18 to 39% in the tetragonal one's and 7 to 43% in e33.", "In 5 doped zirconias, the standard deviation between two or three quasi-random arrangements was 0 to 1% in the monoclinic phase's mean static permittivity, 1 to 10% in the polar one's, 2 to 7% in the tetragonal one's and 3 to 32% in e33."], "doubts": ["Some of these results are doubtful; see the notes after them."], "phases": {"polar orthorhombic (Pca2₁)": {"mean_static_permittivity": {"r²SCAN+rVV10": 20.1, "r²SCAN": 20.6, "PBEsol": 21.3, "LDA": 20.3}, "static_permittivity_normal_to_the_film": {"r²SCAN+rVV10": 21.3, "r²SCAN": 21.8, "PBEsol": 22.2, "LDA": 21.1}, "static_permittivity_11_22_33": {"r²SCAN+rVV10": [18.0, 21.0, 21.3], "r²SCAN": [18.4, 21.6, 21.8], "PBEsol": [19.1, 22.7, 22.2], "LDA": [18.2, 21.7, 21.1]}, "mean_optical_permittivity": {"r²SCAN+rVV10": 4.68, "r²SCAN": 4.65, "PBEsol": 5.07, "LDA": 5.1}, "e33_C_per_m2": {"r²SCAN+rVV10": -1.03, "r²SCAN": -0.87, "PBEsol": -0.95, "LDA": -1.11}, "e31_C_per_m2": {"r²SCAN+rVV10": -0.97, "r²SCAN": -1.15, "PBEsol": -0.95, "LDA": -0.75}, "e32_C_per_m2": {"r²SCAN+rVV10": -1.43, "r²SCAN": -1.39, "PBEsol": -1.36, "LDA": -1.37}, "e15_C_per_m2": {"r²SCAN+rVV10": -0.09, "r²SCAN": -0.14, "PBEsol": -0.09, "LDA": -0.03}, "e24_C_per_m2": {"r²SCAN+rVV10": 0.65, "r²SCAN": 0.64, "PBEsol": 0.69, "LDA": 0.73}, "d33f_pm_per_V": {"r²SCAN+rVV10": -2.49, "r²SCAN": -2.09, "PBEsol": -2.39, "LDA": -2.7}, "C11_C22_C33_GPa": {"r²SCAN+rVV10": [431, 406, 413], "r²SCAN": [415, 406, 415], "PBEsol": [410, 388, 397], "LDA": [442, 406, 413]}, "C23_C13_C12_GPa": {"r²SCAN+rVV10": [141, 135, 180], "r²SCAN": [140, 127, 171], "PBEsol": [138, 132, 173], "LDA": [147, 148, 192]}, "C44_C55_C66_GPa": {"r²SCAN+rVV10": [96, 96, 137], "r²SCAN": [94, 92, 133], "PBEsol": [88, 90, 129], "LDA": [93, 97, 137]}, "gap_eV": {"r²SCAN+rVV10": 4.07, "r²SCAN": 4.15, "PBEsol": 3.66, "LDA": 3.6, "HSE06": 5.23}, "lattice_constants_A": {"r²SCAN+rVV10": [5.183, 4.971, 5.096], "r²SCAN": [5.198, 4.983, 5.111], "PBEsol": [5.18, 4.971, 5.096], "LDA": [5.133, 4.931, 5.052]}, "what_explains_them_in_r²SCAN+rVV10": {"volume_per_cation_site_A3": 32.83, "density_g_per_cm3": 10.404, "by_element": {"Ca": {"coordination": 5.9, "bond_A": 2.281, "bader_charge_e": 1.57, "mean_born_charge_e": 2.56, "shift_against_O_pm_per_MV_per_cm": 0.79, "shift_against_O_pm_per_percent_of_strain": -1.73}, "Hf": {"coordination": 6.7, "bond_A": 2.121, "bader_charge_e": 2.72, "mean_born_charge_e": 5.17, "shift_against_O_pm_per_MV_per_cm": 0.68, "shift_against_O_pm_per_percent_of_strain": -0.84}, "O": {"coordination": 3.4, "bond_A": 2.121, "bader_charge_e": -1.37, "mean_born_charge_e": -2.59}}, "mean_stress_in_the_plane_GPa": -4.9, "anions'_mean_polar_shift_A": 0.284, "vacancies'_and_guest_anions'_sites": [{"what": "anion vacancy", "bonded_sites": ["Ca", "Hf", "Hf"], "nearest_dopant_A": 2.0}], "effective_polar_frequency_per_cm": 318, "ions'_part_of_the_permittivity_33": {"linear": 16.6, "between fields of ±1 MV/cm": 16.6}, "with_the_ions_clamped": {"e33_C_per_m2": 0.6, "C33_GPa": 454}, "ions'_part_of_e33_C_per_m2": {"linear": -1.63, "between strains of ±0.5%": -1.63}}}, "tetragonal (P4₂/nmc)": {"orientation": "It has its fourfold axis in the film's plane.", "mean_static_permittivity": {"r²SCAN+rVV10": 64.5, "r²SCAN": 29.4, "PBEsol": 71.9, "LDA": 50.3}, "static_permittivity_normal_to_the_film": {"r²SCAN+rVV10": 94.7, "r²SCAN": 36.8, "PBEsol": 107.1, "LDA": 70.3}, "static_permittivity's_principal_values": {"r²SCAN+rVV10": [18.5, 77.9, 97.0], "r²SCAN": [20.7, 28.3, 39.2], "PBEsol": [19.7, 88.6, 107.4], "LDA": [19.4, 59.8, 71.7]}, "mean_optical_permittivity": {"r²SCAN+rVV10": 4.71, "r²SCAN": 4.66, "PBEsol": 5.12, "LDA": 5.15}, "gap_eV": {"r²SCAN+rVV10": 4.64, "r²SCAN": 4.8, "PBEsol": 4.15, "LDA": 4.11, "HSE06": 5.8}, "lattice_constants_A": {"r²SCAN+rVV10": [5.183, 4.971, 5.08], "r²SCAN": [5.198, 4.983, 5.13], "PBEsol": [5.18, 4.971, 5.077], "LDA": [5.133, 4.931, 5.03]}, "share_of_Hf_and_Zr_with_eight_bonds_of_those_that_vacancies_allow": {"r²SCAN+rVV10": 1.0, "r²SCAN": 0.29, "PBEsol": 1.0, "LDA": 1.0}, "what_explains_them_in_r²SCAN+rVV10": {"angles_deg": [89.6, 90.1, 90.0], "volume_per_cation_site_A3": 32.72, "density_g_per_cm3": 10.438, "by_element": {"Ca": {"coordination": 6.7, "bond_A": 2.312, "bader_charge_e": 1.58, "mean_born_charge_e": 2.54, "shift_against_O_pm_per_MV_per_cm": 14.87}, "Hf": {"coordination": 6.6, "bond_A": 2.13, "bader_charge_e": 2.73, "mean_born_charge_e": 5.25, "shift_against_O_pm_per_MV_per_cm": 15.11}, "O": {"coordination": 3.3, "bond_A": 2.133, "bader_charge_e": -1.37, "mean_born_charge_e": -2.62}}, "mean_stress_in_the_plane_GPa": -3.8, "anions'_mean_tetragonal_shift_along_a_b_c_A": [0.25, 0.01, 0.01], "vacancies'_and_guest_anions'_sites": [{"what": "anion vacancy", "bonded_sites": ["Ca", "Hf", "Hf", "Hf"], "nearest_dopant_A": 2.0}], "effective_polar_frequency_per_cm": 162, "ions'_part_of_the_permittivity_33": {"linear": 89.9, "between fields of ±1 MV/cm": 357.2}}}, "monoclinic (P2₁/c)": {"orientation": "It has its long axis (when stress-free) along the film's normal and its twofold axis in the film's plane.", "mean_static_permittivity": {"r²SCAN+rVV10": 16.6, "r²SCAN": 17.0, "PBEsol": 17.5, "LDA": 16.8}, "static_permittivity_normal_to_the_film": {"r²SCAN+rVV10": 14.4, "r²SCAN": 14.7, "PBEsol": 15.0, "LDA": 14.3}, "static_permittivity's_principal_values": {"r²SCAN+rVV10": [14.0, 17.7, 18.3], "r²SCAN": [14.3, 18.2, 18.5], "PBEsol": [14.7, 18.7, 19.3], "LDA": [14.0, 17.8, 18.5]}, "mean_optical_permittivity": {"r²SCAN+rVV10": 4.55, "r²SCAN": 4.52, "PBEsol": 4.92, "LDA": 4.95}, "gap_eV": {"r²SCAN+rVV10": 4.28, "r²SCAN": 4.39, "PBEsol": 3.87, "LDA": 3.78, "HSE06": 5.45}, "lattice_constants_A": {"r²SCAN+rVV10": [5.183, 4.971, 5.301], "r²SCAN": [5.198, 4.983, 5.329], "PBEsol": [5.18, 4.971, 5.315], "LDA": [5.133, 4.931, 5.268]}, "what_explains_them_in_r²SCAN+rVV10": {"angles_deg": [98.4, 90.0, 90.0], "volume_per_cation_site_A3": 33.78, "density_g_per_cm3": 10.109, "by_element": {"Ca": {"coordination": 5.8, "bond_A": 2.254, "bader_charge_e": 1.57, "mean_born_charge_e": 2.56, "shift_against_O_pm_per_MV_per_cm": 0.43}, "Hf": {"coordination": 6.6, "bond_A": 2.113, "bader_charge_e": 2.71, "mean_born_charge_e": 5.11, "shift_against_O_pm_per_MV_per_cm": 0.4}, "O": {"coordination": 3.4, "bond_A": 2.116, "bader_charge_e": -1.36, "mean_born_charge_e": -2.56}}, "mean_stress_in_the_plane_GPa": -5.4, "vacancies'_and_guest_anions'_sites": [{"what": "anion vacancy", "bonded_sites": ["Ca", "Hf", "Hf"], "nearest_dopant_A": 2.0}], "effective_polar_frequency_per_cm": 354, "ions'_part_of_the_permittivity_33": {"linear": 10.0, "between fields of ±1 MV/cm": 10.0}}}}, "changes": {"from": "HfO2 with Ca on 3.12% of the cation sites and compensating vacancies on 1.56% of the O sites, as a (001) film at 0% biaxial strain", "the polar phase's static permittivity normal to the film": {"r²SCAN+rVV10": -0.4, "r²SCAN": -0.6, "PBEsol": -0.5, "LDA": -0.3, "methods_agree_on_the_sign": "yes"}, "the polar phase's e33, in C/m²": {"r²SCAN+rVV10": 0.27, "r²SCAN": 0.3, "PBEsol": 0.27, "LDA": 0.25, "methods_agree_on_the_sign": "yes"}, "the polar phase's d33 with its plane clamped, in pm/V": {"r²SCAN+rVV10": 0.77, "r²SCAN": 0.85, "PBEsol": 0.82, "LDA": 0.74, "methods_agree_on_the_sign": "yes"}, "the tetragonal phase's static permittivity normal to the film, with its fourfold axis in the film's plane": {"r²SCAN+rVV10": -138.7, "r²SCAN": -19.8, "PBEsol": -89.5, "LDA": -30.5, "methods_agree_on_the_sign": "yes", "note": "In at least one method the other case's tetragonal cell is far from its pure phase."}, "the monoclinic phase's static permittivity normal to the film, with its long axis (when stress-free) along the film's normal and its twofold axis in the film's plane": {"r²SCAN+rVV10": -0.2, "r²SCAN": -0.3, "PBEsol": -0.3, "LDA": -0.2, "methods_agree_on_the_sign": "too close to tell"}}, "r²SCAN+rVV10_structure_of_the_polar_phase": {"cell_A": [[10.366, 0.0, 0.0], [0.0, 9.942, 0.0], [-0.016, 0.016, 10.193]], "fractional_positions": {"Ca": "0.9885 0.9938 0.9944", "Hf": "0.9817 0.9900 0.5024; 0.0147 0.7596 0.7527; 0.0148 0.7599 0.2499; 0.9837 0.4862 0.9980; 0.9814 0.4945 0.5033; 0.0154 0.2590 0.7461; 0.0098 0.2667 0.2677; 0.7672 0.9886 0.7494; 0.7686 0.9898 0.2483; 0.7366 0.7614 0.0015; 0.7327 0.7602 0.5003; 0.7657 0.4897 0.7513; 0.7655 0.4930 0.2483; 0.7323 0.2558 0.0011; 0.7300 0.2571 0.5000; 0.4819 0.9885 0.0008; 0.4816 0.9890 0.5007; 0.5174 0.7588 0.7505; 0.5164 0.7603 0.2509; 0.4887 0.4946 0.9987; 0.4828 0.4911 0.4982; 0.5181 0.2578 0.7484; 0.5163 0.2578 0.2501; 0.2638 0.9859 0.7535; 0.2633 0.9880 0.2531; 0.2319 0.7582 0.0008; 0.2313 0.7590 0.5006; 0.2664 0.4935 0.7465; 0.2657 0.4912 0.2457; 0.2512 0.2633 0.9890; 0.2349 0.2580 0.4983", "O": "0.8654 0.8486 0.8708; 0.8800 0.8513 0.6241; 0.8686 0.8546 0.3774; 0.8735 0.8425 0.1308; 0.9351 0.5837 0.8187; 0.8139 0.5889 0.5700; 0.9329 0.5877 0.3204; 0.8143 0.5829 0.0639; 0.8693 0.3479 0.8763; 0.8796 0.3537 0.6251; 0.8655 0.3554 0.3786; 0.8869 0.3517 0.1281; 0.9309 0.0888 0.7942; 0.8104 0.0846 0.5601; 0.9370 0.0878 0.3162; 0.8170 0.0974 0.0784; 0.6166 0.8963 0.8768; 0.6295 0.8955 0.6250; 0.6170 0.8959 0.3755; 0.6294 0.8989 0.1252; 0.6830 0.6596 0.8180; 0.5637 0.6615 0.5666; 0.6834 0.6610 0.3185; 0.5662 0.6625 0.0705; 0.6187 0.3957 0.8737; 0.6306 0.3958 0.6244; 0.6167 0.3962 0.3740; 0.6341 0.3942 0.1245; 0.6811 0.1583 0.8204; 0.5632 0.1599 0.5697; 0.6826 0.1611 0.3189; 0.5594 0.1613 0.0676; 0.3702 0.8517 0.8766; 0.3793 0.8533 0.6270; 0.3677 0.8519 0.3767; 0.3819 0.8542 0.1258; 0.4345 0.5892 0.8177; 0.3152 0.5884 0.5673; 0.4319 0.5871 0.3147; 0.3141 0.5831 0.0652; 0.3731 0.3570 0.8692; 0.3821 0.3525 0.6217; 0.3656 0.3539 0.3707; 0.3872 0.3557 0.1211; 0.4264 0.0933 0.8244; 0.3131 0.0883 0.5713; 0.4315 0.0887 0.3202; 0.2999 0.0875 0.0703; 0.1257 0.8854 0.8708; 0.1289 0.8971 0.6251; 0.1170 0.8953 0.3776; 0.1358 0.8861 0.1312; 0.1821 0.6555 0.8203; 0.0653 0.6613 0.5711; 0.1843 0.6585 0.3213; 0.0696 0.6479 0.0763; 0.1225 0.3938 0.8751; 0.1325 0.3951 0.6239; 0.1171 0.4005 0.3758; 0.1304 0.3582 0.1214; 0.1735 0.1526 0.8335; 0.0639 0.1653 0.5620; 0.1798 0.1605 0.3160"}}, "notes_on_the_results": {"doubts": ["In r²SCAN the tetragonal cell has distorted with the cell's own period, and only 29% of the Hf and Zr that could have eight bonds keep them. That can halve its permittivity. The other methods are in a less distorted form.", "The tetragonal phase's ions don't respond linearly to fields of ±1 MV/cm in r²SCAN+rVV10, so its linear values may hold only for much smaller ones.", "The methods disagree widely on the tetragonal phase's mean static permittivity: from 29.4 to 71.9."]}, "run_times": ["one phase's search with PET-MAD, and its r²SCAN+rVV10 relaxations in our DFT code, 6 runs (95 atoms): 601 to 2,834 s each on 4 vCPUs (AMD EPYC).", "one phase's r²SCAN+rVV10 relaxations in our DFT code as a clamped film, with starts and steps from PET-MAD, 3 runs (95 atoms): 104 to 351 s each on 8 vCPUs (AMD EPYC).", "r²SCAN+rVV10 relaxations and responses to fields and strains, for 3 phases, in our DFT code (95 atoms): 4,430 s on 16 vCPUs (AMD EPYC).", "the phases relaxed again in r²SCAN, in our DFT code, with steps from PET-MAD (95 atoms): 327 s on 8 vCPUs (AMD EPYC).", "r²SCAN relaxations and responses to fields and strains, for 3 phases, in our DFT code (95 atoms): 1,373 s on 16 vCPUs (AMD EPYC).", "the phases relaxed again in PBEsol, in our DFT code, with steps from PET-MAD (95 atoms): 183 s on 8 vCPUs (AMD EPYC).", "PBEsol relaxations and responses to fields and strains, for 3 phases, in our DFT code (95 atoms): 1,202 s on 16 vCPUs (AMD EPYC).", "the phases relaxed again in LDA, in our DFT code, with steps from PET-MAD (95 atoms): 119 s on 8 vCPUs (AMD EPYC).", "LDA relaxations and responses to fields and strains, for 3 phases, in our DFT code (95 atoms): 1,050 s on 16 vCPUs (AMD EPYC).", "HSE06 single points in our DFT code, with a search for lower electronic states (95 atoms): 770 s on 16 vCPUs (AMD EPYC)."]}